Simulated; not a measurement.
{"series": "Core levels after adsorption of the compounds MCl3 on bare RuAl(110)", "what_changes": "the central atom M", "about": "These values are gathered from the members' own records, and the series may have further members that aren't given here. A pair of members is compared in the methods that have both. The methods disagree on it if two put it in opposite orders, each by more than any stated margin, and it's otherwise too close to tell if one is within that margin. Signs are counted likewise. A percentage is null where the mean size is within the margin. Agreement between methods doesn't show that they're right.", "quantities": [{"quantity": "shift of the named atom's line from the free molecule's, in eV", "methods_and_checks": ["Plane-wave PAW DFT in VASP 6.6.1, as the difference of total energies with and without a core hole, corrected on a surface for the hole's periodic images. Each functional takes the same structure, which r²SCAN+rVV10 in our DFT code relaxed, mostly from a learned potential's proposal. Each element's binding energies are tied to one measured line, so the functionals' agreement on their size shows little, and it's their changes between members that test them. The runs have a frozen core, and on our test molecules r²SCAN's 2p shifts of Al, Si, P and S were on average 6 to 7% larger than all-electron PySCF's, by up to 0.6 eV, and some metals' were off by as large a share or more. A small shift whose initial- and final-state parts nearly cancel can be off by a larger one. A member with unlike atoms of an element gives the sort that its note names. Unless the quantity names an element, that atom can be of another element from one member to the next, as the one that binds comes first. Outside metals each face has its own zero, its vacuum level, so a change of binding energy between faces includes that of their potentials, and spectra wouldn't show it as it stands. Members can differ in their site and coverage, and their own records have the known errors."], "members": [{"member": "BCl3", "note": "1s of B in BCl3, bonded to 3 Cl; counted from free BCl3's B bonded to 3 Cl; its sort is unchecked against measurements", "r²SCAN": -3.59, "RPBE": -3.66, "PBEsol": -3.46}, {"member": "AlCl3", "note": "2p3/2 of Al in AlCl3, bonded to 3 Cl, and to 2 Ru and Al of the surface; counted from free AlCl3's Al bonded to 3 Cl; its sort is unchecked against measurements", "r²SCAN": -3.97, "RPBE": -3.94, "PBEsol": -3.81}, {"member": "PCl3", "note": "2p3/2 of P in PCl3, bonded to 3 Cl, and to Ru of the surface; counted from free PCl3's P bonded to 3 Cl; its sort is unchecked against measurements", "r²SCAN": -3.56, "RPBE": -3.59, "PBEsol": -3.44}], "agreement": {"margin": 0.1, "all methods": {"on_each_member's_sign": {"agree": 3, "disagree": 0}, "on_each_pair's_order": {"agree": 2, "disagree": 0, "too_close_to_tell": 1}}, "RPBE against r²SCAN": {"on_each_member's_sign": {"agree": 3, "disagree": 0}, "on_each_pair's_order": {"agree": 2, "disagree": 0, "too_close_to_tell": 1}, "mean_difference": -0.0233, "mean_absolute_difference_as_percent_of_the_mean_size": 1.2, "mean_absolute_difference_in_changes_between_members_as_percent_of_their_mean_size": 24.4}, "PBEsol against r²SCAN": {"on_each_member's_sign": {"agree": 3, "disagree": 0}, "on_each_pair's_order": {"agree": 2, "disagree": 0, "too_close_to_tell": 1}, "mean_difference": 0.137, "mean_absolute_difference_as_percent_of_the_mean_size": 3.7, "mean_absolute_difference_in_changes_between_members_as_percent_of_their_mean_size": 9.8}}}, {"quantity": "Cl 2p3/2 binding energy from the Fermi level, in eV", "methods_and_checks": ["Plane-wave PAW DFT in VASP 6.6.1, as the difference of total energies with and without a core hole, corrected on a surface for the hole's periodic images. Each functional takes the same structure, which r²SCAN+rVV10 in our DFT code relaxed, mostly from a learned potential's proposal. Each element's binding energies are tied to one measured line, so the functionals' agreement on their size shows little, and it's their changes between members that test them. The runs have a frozen core, and on our test molecules r²SCAN's 2p shifts of Al, Si, P and S were on average 6 to 7% larger than all-electron PySCF's, by up to 0.6 eV, and some metals' were off by as large a share or more. A small shift whose initial- and final-state parts nearly cancel can be off by a larger one. A member with unlike atoms of an element gives the sort that its note names. Unless the quantity names an element, that atom can be of another element from one member to the next, as the one that binds comes first. Outside metals each face has its own zero, its vacuum level, so a change of binding energy between faces includes that of their potentials, and spectra wouldn't show it as it stands. Members can differ in their site and coverage, and their own records have the known errors."], "members": [{"member": "BCl3", "note": "2p3/2 of Cl in BCl3, bonded to B, and to Ru of the surface; its sort is unchecked against measurements", "r²SCAN": 200.76, "RPBE": 200.66, "PBEsol": 200.66}, {"member": "AlCl3", "note": "2p3/2 of Cl in AlCl3, bonded to Al, and to Ru of the surface; its sort is unchecked against measurements", "r²SCAN": 198.86, "RPBE": 198.89, "PBEsol": 198.92}, {"member": "PCl3", "note": "2p3/2 of Cl in PCl3, bonded to P, and to Ru of the surface; its sort is unchecked against measurements", "r²SCAN": 198.79, "RPBE": 198.81, "PBEsol": 198.87}], "agreement": {"margin": 0.1, "all methods": {"on_each_member's_sign": {"agree": 3, "disagree": 0}, "on_each_pair's_order": {"agree": 2, "disagree": 0, "too_close_to_tell": 1}}, "RPBE against r²SCAN": {"on_each_member's_sign": {"agree": 3, "disagree": 0}, "on_each_pair's_order": {"agree": 2, "disagree": 0, "too_close_to_tell": 1}, "mean_difference": -0.0167, "mean_absolute_difference_as_percent_of_the_mean_size": 0.0, "mean_absolute_difference_in_changes_between_members_as_percent_of_their_mean_size": 6.6}, "PBEsol against r²SCAN": {"on_each_member's_sign": {"agree": 3, "disagree": 0}, "on_each_pair's_order": {"agree": 2, "disagree": 0, "too_close_to_tell": 1}, "mean_difference": 0.0133, "mean_absolute_difference_as_percent_of_the_mean_size": 0.0, "mean_absolute_difference_in_changes_between_members_as_percent_of_their_mean_size": 9.1}}}, {"quantity": "shift from the substrate's own line, of a surface atom that the species has changed, in eV", "methods_and_checks": ["Plane-wave PAW DFT in VASP 6.6.1, as the difference of total energies with and without a core hole, corrected on a surface for the hole's periodic images. Each functional takes the same structure, which r²SCAN+rVV10 in our DFT code relaxed, mostly from a learned potential's proposal. Each element's binding energies are tied to one measured line, so the functionals' agreement on their size shows little, and it's their changes between members that test them. The runs have a frozen core, and on our test molecules r²SCAN's 2p shifts of Al, Si, P and S were on average 6 to 7% larger than all-electron PySCF's, by up to 0.6 eV, and some metals' were off by as large a share or more. A small shift whose initial- and final-state parts nearly cancel can be off by a larger one. A member with unlike atoms of an element gives the sort that its note names. Unless the quantity names an element, that atom can be of another element from one member to the next, as the one that binds comes first. Outside metals each face has its own zero, its vacuum level, so a change of binding energy between faces includes that of their potentials, and spectra wouldn't show it as it stands. Members can differ in their site and coverage, and their own records have the known errors."], "members": [{"member": "BCl3", "note": "3d5/2 of surface Ru bonded to 6 Al and 4 Ru, and to Cl of the species; its sort is unchecked against measurements", "r²SCAN": 0.01, "RPBE": 0.0, "PBEsol": 0.03}, {"member": "AlCl3", "note": "3d5/2 of surface Ru bonded to 6 Al and 4 Ru, and to Cl and Al of the species; its sort is unchecked against measurements", "r²SCAN": 0.14, "RPBE": 0.12, "PBEsol": 0.13}, {"member": "PCl3", "note": "3d5/2 of surface Ru bonded to 6 Al and 4 Ru, and to P of the species; its sort is unchecked against measurements", "r²SCAN": 0.45, "RPBE": 0.41, "PBEsol": 0.38}], "agreement": {"margin": 0.1, "all methods": {"on_each_member's_sign": {"agree": 2, "disagree": 0, "too_close_to_tell": 1}, "on_each_pair's_order": {"agree": 2, "disagree": 0, "too_close_to_tell": 1}}, "RPBE against r²SCAN": {"on_each_member's_sign": {"agree": 2, "disagree": 0, "too_close_to_tell": 1}, "on_each_pair's_order": {"agree": 3, "disagree": 0}, "mean_difference": -0.0233, "mean_absolute_difference_as_percent_of_the_mean_size": 11.7, "mean_absolute_difference_in_changes_between_members_as_percent_of_their_mean_size": 6.8}, "PBEsol against r²SCAN": {"on_each_member's_sign": {"agree": 2, "disagree": 0, "too_close_to_tell": 1}, "on_each_pair's_order": {"agree": 2, "disagree": 0, "too_close_to_tell": 1}, "mean_difference": -0.02, "mean_absolute_difference_as_percent_of_the_mean_size": 16.7, "mean_absolute_difference_in_changes_between_members_as_percent_of_their_mean_size": 20.5}}}]}